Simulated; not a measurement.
{"formula": "Mg(OH)2", "space_group": "P-3m1", "property": "the elastic constants, and the bulk, shear and Young's moduli", "method": {"name": "small strains, starting from the crystal as relaxed in r²SCAN+D3", "program": "our DFT code", "run_in": "r²SCAN+D3", "as_run": ["Our DFT code strained the relaxed crystal, in r²SCAN+D3."], "by_quantity": ["bulk modulus: r²SCAN+D3, Hill's mean"], "in_general": "The cell is strained slightly along each independent direction, its atoms are relaxed, and the elastic constants are read from the stresses, in the ground state's own method and magnetic order. The moduli are Hill's means for a dense polycrystal at 0 K. They say how a perfect crystal gives at first, and nothing of when it yields or breaks. Our DFT code, VASP or ABINIT gives the forces and stresses, and our own scripts fit the constants to them. Outside our DFT code they also relax the atoms, and they correct VASP's stress for its cutoff."}, "notes": ["Our DFT code strained the relaxed crystal, in r²SCAN+D3."], "values": {"bulk_modulus_in_GPa": 61, "shear_modulus_in_GPa": 46, "Young's_modulus_in_GPa": 111}, "structure": {"cell": {"a": 3.13, "c": 4.603}, "sites": [["Mg", "1a", 0, 0, 0], ["O", "2d", "1/3", "2/3", 0.2253], ["H", "2d", "1/3", "2/3", 0.4338]], "relaxed_in": "r²SCAN+D3", "starting_structure": "a measured one from the Crystallography Open Database"}, "notes_on_the_results": {"notes": ["Elastic constants in GPa (atoms relaxed under strains of about 1%, x along a and y in the plane of a and b): C₁₁ = 178, C₁₂ = 50.1, C₁₃ = 16.8, C₃₃ = 81.4, C₄₄ = 32.1, C₁₄ = −2.8.", "A polycrystal, by Hill's mean: bulk modulus 61.5 GPa, shear modulus 46.2 GPa, Young's modulus 111 GPa, Poisson's ratio 0.20."]}, "run_times": {"this_calculation": ["Our DFT code, r²SCAN+D3 relaxation in a fixed cell for the elastic constants, 5 runs (5 atoms, 486 k-points): from 2 s (1 step) to 28 s (5 steps) on 4 vCPUs (Intel Xeon), summing to 92 s."]}}